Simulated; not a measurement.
{"property": "migration barrier of a dopant or an impurity", "host": "WSe2", "host_structure": "bulk 2H", "guest": "Ta", "defect": "interstitial Ta", "charge": 0, "unpaired_electrons": 5, "choice_of_charge": "A rough first look in r²SCAN tried the charges +4, +3, +2, +1 and 0. This one was taken as the lowest of those over part of the gap. It needn't be the stable one at a given Fermi level.", "definition": "The highest point of the lowest path that was found on which the guest can travel without end in at least one direction, counted from the defect's lowest form (a form is a relaxed local minimum), at a fixed charge and spin. As for diffusion in equilibrium, the path needn't pass through that form, though a guest that starts there has to get out of it first. The guest may take a host atom's site while that atom stays beside it (within 3.3 Å for the lowest form, unless the path has a lower one, and about 4.7 Å on the way, or 0.3 Å more in the larger cell). It leaves out the energy to form the defect, and any trapping at others.", "method": "Plane-wave PAW DFT in our DFT code, on the host's measured lattice (Schutte et al., 1987, doi:10.1016/0022-4596(87)90057-0), with the supercell fixed and all atoms free, but for one far atom in each layer, whose two coordinates along the layer were fixed to keep the layers in register. Forms were relaxed from many starts and joined by climbing-image elastic bands, in r²SCAN at 420 eV, in 72 sites with one mean-value k-point. The search then went on from its low forms and hops in 192 sites with one mean-value k-point. In all it took 382 relaxations and 303 bands in r²SCAN. r²SCAN's barrier is from single points on the deciding structures, at 520 eV with 2×2×2 k-points. HSE06's adds to each of those the change from r²SCAN to HSE06 in the 72-site cell, where both relaxed the forms and the bands. HSE06 had no search of its own. The number of unpaired electrons was held, and a path on which it changes could be lower. There is no zero-point, thermal, spin–orbit or added dispersion term.", "known_errors": "Against measured barriers of interstitials, r²SCAN missed 13 in covalent semiconductors, mostly silicon, by 0.11 eV on average (at worst 0.75 too low); 5 of H, Li and He in TiO₂, SnO₂ and In₂O₃ by 0.42 eV on average (at worst 1.15 too low); and 10 loosely measured ones, most in nitrides, by 0.43 eV on average (at worst 1.15 too low). HSE06 did about as well. None was of a halogen or in HfO₂, ZrO₂ or Al₂O₃, and a measured barrier can include trapping or be along a harder direction. The search can miss a lower form or path. A second one, with other random starts and twice the effort, moved 3 of 97 barriers by over 0.1 eV. VASP, on the same structures, came within 0.02 eV of 18 r²SCAN barriers of closed-shell defects in hosts with a gap, on average, and 0.11 at worst.", "doubts": ["Some of these results are doubtful; see the notes after them."], "migration_barrier_eV": {"r2SCAN": 1.9, "HSE06": null}, "r2SCAN_barrier_is_for_travel": "within the (0 0 1) plane", "why_null": {"HSE06": "In HSE06, at the saddle, an unpaired electron sits on a host atom away from the defect, so the defect doesn't hold this charge there."}, "directions": {"about": "These are r²SCAN's as relaxed, and those by extent count from form A. Directions and planes are in the conventional cell, and stand for their equivalents, which together may span more dimensions than one path does. All but the lowest had a lighter search, and so are upper bounds.", "r2SCAN_barriers_by_extent_of_travel_eV": {"within the (0 0 1) plane": 1.9, "in all three dimensions": 3.15}, "if_it_never_rests_on_a_host_site": {"r2SCAN_barrier_eV": 0.75, "from_a_form_whose_r2SCAN_energy_is_eV": 1.15, "which_is": "Ta between the sites. Nearest to the guest are 4 Se at 2.39 to 2.43 Å and 1 W at 2.97 Å."}}, "path": {"about": "Structures and energies here are r²SCAN's as relaxed, before the final single points, and energies count from form A. A letter stands for all of a form's copies by symmetry, and a hop may be taken either way. Up to five of the lowest forms are listed, with those on the path. Other atoms than those named may lie well off their sites.", "forms": {"A": {"r2SCAN_energy_eV": 0.0, "is": "Ta on a site of W, with a displaced W atom 3.0 Å from it. Nearest to the guest are 6 Se at 2.54 to 2.66 Å and 1 W at 2.97 Å."}, "B": {"r2SCAN_energy_eV": 1.15, "is": "Ta between the sites. Nearest to the guest are 4 Se at 2.39 to 2.43 Å and 1 W at 2.97 Å."}, "C": {"r2SCAN_energy_eV": 1.26, "is": "Ta between the sites. Nearest to the guest are 6 Se at 2.57 to 2.58 Å."}, "D": {"r2SCAN_energy_eV": 1.94, "is": "Ta on a site of W, with a displaced W atom 3.1 Å from it. Nearest to the guest are 6 Se at 2.54 to 2.73 Å and 1 W at 3.06 Å."}, "E": {"r2SCAN_energy_eV": 2.06, "is": "Ta on a site of W, with a displaced W atom 3.1 Å from it. Nearest to the guest are 6 Se at 2.53 to 2.62 Å and 1 W at 3.10 Å."}}, "hops": [{"hop": 1, "between": ["B", "C"], "largest_moves": "Ta by 1.9 Å", "r2SCAN_energies_along_it_eV": [1.15, 1.28, 1.9, 1.41, 1.27], "is_the_highest": true, "its_moments_or_occupations_change_on_the_way": true}], "a_sequence_of_hops_that_repeats": [1, 1], "at_the_highest_saddle": "Nearest to the guest are 3 Se at 2.40 to 2.42 Å.", "r2SCAN_top_of_the_lowest_path_found_that_passes_through_A_as_relaxed_eV": 3.15}, "other_spins_with_energies_over_this_lowest_form": [{"unpaired_electrons": 1, "lowest_form_eV": {"r2SCAN": 0.02}, "top_of_its_path_eV": {"r2SCAN": 1.43}}, {"unpaired_electrons": 3, "lowest_form_eV": {"r2SCAN_in_the_smaller_cell": 0.34}, "top_of_its_path_eV": {"r2SCAN_in_the_smaller_cell": 1.36}}], "r2SCAN_as_relaxed_by_sites_in_the_supercell_eV": {"72": 1.84, "192": 1.9, "72, for the larger cell's form and saddle": 1.84}, "structures": {"about": "The cells are the host's measured ones. The atoms are those within 4.5 Å of the guest, in Å from it, as r²SCAN relaxed them. The saddle needn't lie beside the lowest form.", "space_group": "P6_3/mmc (194)", "conventional_cell_ang": [[3.282, 0.0, 0.0], [-1.641, 2.842, 0.0], [0.0, 0.0, 12.96]], "supercell_ang": [[13.128, 0.0, 0.0], [-6.564, 11.369, 0.0], [0.0, 0.0, 25.92]], "lowest_form": ["Ta 0.00 0.00 0.00", "Se -1.67 -0.96 1.66", "Se 1.67 -0.97 1.66", "Se 0.00 1.93 1.66", "Se -1.79 -1.03 -1.68", "Se 1.79 -1.03 -1.68", "Se 0.00 2.07 -1.68", "W 0.00 0.00 -2.97", "W 1.68 2.87 0.00", "W 3.32 0.02 0.00", "W -1.69 2.86 0.00", "W 1.64 -2.89 0.00", "W -3.33 0.03 0.00", "W -1.64 -2.89 0.00", "Se 3.29 1.90 -1.69", "Se 0.00 -3.79 -1.70", "Se -3.29 1.90 -1.70", "Se 3.30 1.91 1.66", "Se 0.00 -3.81 1.67", "Se -3.30 1.91 1.67"], "highest_saddle": ["Ta 0.00 0.00 0.00", "Se -1.03 1.59 1.46", "Se 0.86 -1.69 1.47", "Se 0.95 0.56 -2.15", "Se 2.35 1.36 1.33", "Se -0.74 -2.26 -1.87", "Se -2.33 0.50 -1.87", "Se -2.40 -1.38 1.34", "W 0.71 0.42 3.04", "Se 2.51 -2.33 -1.91", "Se -0.76 3.34 -1.91", "W 0.89 -1.44 -3.64", "W -0.81 1.49 -3.64", "W -0.89 -2.42 3.11", "W -2.54 0.45 3.11"]}, "notes_on_the_results": {"doubts": ["If the spin changes on the way, to 1 unpaired electrons, the barrier in r²SCAN could be as low as 1.43 eV. The crossing between the spins wasn't calculated.", "If the spin changes on the way, to 3 unpaired electrons, the barrier in r²SCAN in the smaller cell could be as low as 1.36 eV. The crossing between the spins wasn't calculated."]}, "warnings_in_any_run_including_those_set_aside": {"cutoff_below_recommended": "The cutoff of 420 eV is below the recommended 500 eV.", "lost_moment": "An atom or the cell lost its initial magnetic moment.", "changed_spin": "The magnetic moment of an atom or the cell changed by 0.6 Bohr magnetons between two SCF runs.", "changed_orbitals": "An atom's p, d or f electrons moved to other orbitals or atoms between two SCF runs.", "neb_electronic_states": "The barrier may be based on energies from two different electronic states.", "neb_end_point": "The last end point has a residual force of 0.0523 eV/Å, so the barrier from this end point is underestimated.", "band_order_not_read": "Two electronic states cross at the path's highest point.", "barrier_in_doubt": "The path is highest at an end point, so it has no barrier, to the accuracy of force_tolerance.", "gap_may_close": "The band gap may be spurious or overestimated because this calculation uses exact exchange with too few k-points."}, "run_times": ["a first look at one charge, with several r²SCAN relaxations side by side, in our DFT code (73 atoms): 1,385 s on 16 vCPUs (AMD EPYC).", "a stretch of the search, which is many r²SCAN relaxations and elastic bands, in our DFT code, 26 runs (73 atoms): 414 to 8,016 s each on 16 vCPUs (AMD EPYC).", "r²SCAN single point, in our DFT code, 10 runs (73 atoms): 27 to 63 s each on 16 vCPUs (AMD EPYC).", "a stretch of the search, which is many r²SCAN relaxations and elastic bands, in our DFT code, 8 runs (193 atoms): 1,884 to 21,886 s each on 32 vCPUs (Intel Xeon).", "r²SCAN single point, at the higher cutoff and on the finer mesh, in our DFT code, 7 runs (193 atoms): 582 to 1,812 s each on 32 vCPUs (Intel Xeon).", "relaxations in r²SCAN and then in HSE06, in our DFT code, 4 runs (73 atoms): 345 to 843 s each on 16 vCPUs (AMD EPYC, Intel Xeon).", "elastic bands in r²SCAN and then in HSE06, with their ends' relaxations, in our DFT code, 3 runs (73 atoms): 1,845 to 3,461 s each on 16 vCPUs (AMD EPYC, Intel Xeon).", "HSE06 single point, in our DFT code, 2 runs (73 atoms): 201 to 261 s each on 16 vCPUs (AMD EPYC).", "elastic bands in r²SCAN and then in HSE06, with their ends' relaxations, in our DFT code (73 atoms): 3,479 s on 32 vCPUs (Intel Xeon)."]}